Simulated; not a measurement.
{"formula": "SrRu2P2", "space_group": "I4/mmm", "property": "electron–phonon coupling and superconductivity", "method": {"name": "Harmonic phonons and their coupling to the electrons by linear response in r²SCAN, without spin–orbit coupling, and then the isotropic Eliashberg equations, with an assumed μ* of 0.13, the conventional value (arXiv:cond-mat/9604124), which we take at the phonons' root mean square energy", "program": "dft", "known_error": "In our tests on 39 superconductors it gave 0.3 to 5.5 times the measured transition temperature, and typically 1.3 times, on 20 its λ was typically 1.5 times the value inferred from experiment, and a few metals that hardly superconduct, or don't, got transitions of up to 12 K."}, "notes": ["The mesh of phonons stands for a supercell 11 Å wide. The electrons' smearing of 0.4 eV, with which the phonons were calculated, can hide a weak charge-density wave. For the sums over the Fermi surface, the phonons and their coupling were interpolated onto a much denser mesh.", "A transition temperature of zero means that none was found down to 0.1 K."], "values": {"electron_phonon_coupling_lambda": 0.29, "lambda_by_the_element_that_moves": {"Sr": 0.06, "Ru": 0.14, "P": 0.08}, "three_lowest_branches_share_of_lambda_percent": 44, "most_strongly_coupled_share_of_the_zone_that_gives_half_of_lambda_percent": 33, "superconducting_temperature_K": 0.0, "superconducting_temperature_at_other_mu_star_K": {"0.10": 0, "0.16": 0}, "superconducting_temperature_anisotropic_K": 0.0, "sommerfeld_coefficient_with_phonon_enhancement_mJ_per_K2_per_mol_of_formula_units": 4.7, "states_of_both_spins_at_fermi_level_per_eV_per_atom": 0.31, "plasma_energy_eV": 3.8, "root_mean_square_fermi_speed_1e6_m_per_s": 0.57, "coupling_weighted_logarithmic_mean_phonon_energy_meV": 18, "coupling_weighted_root_mean_square_phonon_energy_meV": 26, "lambda_times_mean_square_phonon_energy_meV2": 190, "phonon_energy_below_which_half_of_lambda_lies_meV": 14, "highest_phonon_energy_meV": 51}, "structure": {"cell": {"a": 4.032, "c": 11.32}, "sites": [["Sr", "2a", 0, 0, 0], ["Ru", "4d", 0, 0.5, 0.25], ["P", "4e", 0, 0, 0.3497]], "relaxed_in": "r²SCAN", "starting_structure": "a calculated one from the Materials Project"}, "ground_state": {"method": "r²SCAN", "program": "dft", "energy_above_hull_meV_per_atom": 0, "magnetic_order": "none"}, "notes_on_the_results": {"notes": ["With an eighth of the points on the mesh for the Fermi surface, λ comes out within 1%. The full mesh's density of states is within 3% of the converged one. The phonons' own mesh wasn't refined. At q = (0.5, 0, 0.5) in the reciprocal axes of the cell that is given, where a distortion would double the primitive cell, the phonons are merely interpolated, so an instability there could be missed."]}, "run_times": {"this_property": ["r²SCAN single point, 2 runs (5 atoms): 5 s (100 k-points) and 7 s (864 k-points) on 4 vCPUs (AMD EPYC).", "r²SCAN relaxation (5 atoms, 400 k-points, 5 steps): 8 s on 4 vCPUs (AMD EPYC).", "r²SCAN DFPT electron–phonon coupling with its ground state, Boltzmann resistivity and Eliashberg equations (5 atoms, 432 k-points, 16-point q-mesh, 8,192-point fine k- and q-mesh): 32 min on 16 vCPUs (AMD EPYC).", "Together these used 8.5 vCPU-hours."]}}